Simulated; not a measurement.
{"formula": "Nb6Mo", "space_group": "C2/m", "property": "electric field gradients and quadrupole couplings", "method": {"name": "r²SCAN", "program": "dft", "known_error": "In our tests on 74 crystals, 83 quadrupole couplings of various elements lay typically 10% from the measured ones, and within 25% four times in five, though small ones can be far off."}, "notes": ["The gradients are for atoms at rest. Vzz is the tensor's principal value of largest size. A coupling is the size of eQVzz/h, for the isotope's tabulated quadrupole moment Q (Stone, IAEA, INDC(NDS)-0833, 2021). A site's number counts its element's sites in the structure's order."], "caution": "Some of these results are doubtful; see the notes after them.", "values": {"sites": {"Nb1": {"Vzz_1e21_V_per_m2": 0.48, "asymmetry": 0.44, "Vzz_axis": "at 36° to its shortest bond (to Nb)", "isotope": "93Nb", "quadrupole_coupling_size_MHz": 3.69, "highest_NQR_line_MHz": 0.606}, "Nb2": {"Vzz_1e21_V_per_m2": -1.53, "asymmetry": 0.49, "Vzz_axis": "at 37° to its shortest bond (to Mo)", "isotope": "93Nb", "quadrupole_coupling_size_MHz": 11.8, "highest_NQR_line_MHz": 1.93}, "Nb3": {"Vzz_1e21_V_per_m2": -1.44, "asymmetry": 0.75, "Vzz_axis": "at 37° to its shortest bond (to Mo)", "isotope": "93Nb", "quadrupole_coupling_size_MHz": 11.1, "highest_NQR_line_MHz": 1.76}, "Mo": {"Vzz_1e21_V_per_m2": 0.78, "asymmetry": 0.64, "isotope": "95Mo", "quadrupole_coupling_size_MHz": 0.413, "highest_NQR_line_MHz": 0.116}}}, "structure": {"cell": {"a": 10.388, "b": 3.268, "c": 7.349, "beta": 98.36}, "sites": [["Nb", "4i", 0.1441, 0, 0.4315], ["Nb", "4i", 0.2927, 0, 0.8609], ["Nb", "4i", 0.4302, 0, 0.2796], ["Mo", "2a", 0, 0, 0]], "relaxed_in": "r²SCAN", "starting_structure": "a guess, made by putting other elements into another crystal's structure, and relaxing or resizing it with learned potentials"}, "ground_state": {"method": "r²SCAN", "program": "dft", "energy_above_hull_meV_per_atom": 5, "magnetic_order": "none"}, "notes_on_the_results": {"notes": ["At Nb1, a coarser mesh of k-points changes the gradient by 11%.", "By Löwdin's projections, Nb1's d orbitals hold 4.36 electrons, and dxy + dx²−y² − (dxz + dyz)/2 − dz² is −0.03, with z along the axis of Vzz; Nb2's d orbitals hold 4.31 electrons, and dxy + dx²−y² − (dxz + dyz)/2 − dz² is +0.03, with z along the axis of Vzz; Nb3's d orbitals hold 4.30 electrons, and dxy + dx²−y² − (dxz + dyz)/2 − dz² is 0.00, with z along the axis of Vzz. These counts move charge from anions to cations, so they compare only between sites with like neighbours, and to about 0.03 electron. A positive imbalance makes Vzz more positive, but uneven p orbitals, which aren't counted, often outweigh it.", "At Mo, a coarser mesh of k-points may change the gradient by up to a quarter, or by 0.04 × 10²¹ V/m² where it is small."]}, "run_times": {"this_property": ["r²SCAN single point with electric field gradients, 2 runs (7 atoms): 16 s (1,620 k-points) and 34 s (3,750 k-points) on 16 vCPUs (AMD EPYC).", "r²SCAN single point (7 atoms, 750 k-points): 8 s on 16 vCPUs (AMD EPYC).", "Together these used 15 vCPU-minutes."]}}